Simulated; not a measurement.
{"formula": "Fr2RbV3F12", "space_group": "R-3", "property": "magnetic ground state among collinear orders", "method": {"name": "r²SCAN+U (U = 1 eV on V)", "program": "dft", "known_error": "On oxides and halides with a U in our tests, it told rightly whether a magnet has a net moment or is an antiferromagnet in 158 of 184, missed measured ordered moments by 0.3 μB on average, and gave an order to 10 of 11 that really have none."}, "notes": ["The moments are spins alone, and a site's is that within a sphere whose radius is about 0.4 of its atom's shortest bond.", "The values with spin–orbit coupling rest on a further run, with no atom moved and the spins started along c. All the others leave it out.", "Nearly all the compounds of Fr from which the hull is built are copies of like elements' compounds, so a missing competing phase is likelier than usual.", "In our tests on five chlorides and bromides, the gap in r²SCAN with a U was up to 1.5 eV too narrow. We have tested no fluoride, whose gap may be several eV too narrow.", "With a U, an order of the d orbitals can distort a crystal far more than it really does."], "caution": "Some of these results are doubtful; see the notes after them.", "structure": {"cell": {"a": 7.541, "c": 19.19}, "sites": [["Fr", "6c", 0, 0, 0.386], ["Rb", "3a", 0, 0, 0], ["V", "9d", 0.5, 0, 0.5], ["F", "18f", 0.0386, 0.5169, 0.403], ["F", "18f", 0.08, 0.545, 0.8216]], "relaxed_in": "r²SCAN+U (U = 1 eV on V)", "starting_structure": "a guess, made by putting other elements into another crystal's structure, with its cell estimated from like compounds, by learned potentials and a fit to DFT's volumes"}, "values": {"magnetic_order": "ferromagnetic", "kind_of_order_is_decided_in_this_method": false, "net_moment_μB_per_formula_unit": 6.0, "magnetisation_T": 0.22, "site_moments_μB": {"V": 1.51}, "with_spin_orbit": {"sizes_of_spin_moments_μB": {"V": 1.51}, "net_spin_moment_μB_per_formula_unit": 6.0}, "without_it_on_the_same_k_points": {"sizes_of_spin_moments_μB": {"V": 1.51}, "net_spin_moment_μB_per_formula_unit": 6.0}, "list_of_orders": [{"order": "spins opposed in none of the V–V pairs at 3.77 Å and all at 6.76 Å", "energy_meV_per_magnetic_atom": 0.0}, {"order": "parallel spins", "energy_meV_per_magnetic_atom": 0}, {"order": "spins opposed in 1/3 of the V–V pairs at 3.77 Å and 1/6 at 6.76 Å", "energy_meV_per_magnetic_atom": 1.5}, {"order": "spins opposed in 1/3 of the V–V pairs at 3.77 Å and 1/3 at 6.76 Å", "energy_meV_per_magnetic_atom": 1.6}]}, "ground_state": {"method": "r²SCAN+U", "program": "dft", "energy_above_hull_meV_per_atom": 0}, "notes_on_the_results": {"notes": ["By their coarse meshes of k-points, the list's energies can be several meV off.", "The crystal's structure is within 0.1 Å of space group R-3m.", "The crystal's relaxation began in space group R-3m with 18 atoms in the primitive cell, and didn't keep that symmetry.", "The magnetic order is undecided, since the lowest states are too close to rank with confidence. One of them has opposed spins and no net moment, and the values are for another. The pairs that F bridges at over 140° are V–F–V at 3.77 Å (144°).", "This is the lowest state found from nine collinear starts. The list's distances and energies, per V, are from rougher runs with fewer k-points, on the structure relaxed from parallel spins. With the full k-points, and relaxed only where that promised a gain, the best other state lies within 0.1 meV per V of it. The list leaves out further states, from +2.9 up.", "The electrons with a U may settle in several states, and this is the lowest that a search found in this cell. The orbitals with a U have less symmetry than the starting structure, and the atoms were free to follow. A run that starts from free atoms' orbitals, with high parallel spins, ends instead in another insulating state. Before DFT's relaxation, which may have begun from a structure that a learned potential had relaxed, that lies 53 meV per atom above the lowest state that a search of the orbitals finds."]}}